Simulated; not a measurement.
{"formula": "Y2ZnNiO6", "space_group": "R-3", "property": "refractive index and optical absorption", "method": {"name": "r²SCAN+U by independent particles, moved to HSE06's gap, without excitons, local fields, phonons or spin–orbit coupling", "program": "dft"}, "notes": ["The onsets share the error of HSE06's gap. In our tests on eight compounds of Cr, Fe, Co or Ni without moments, HSE06's gap was always wider than the measured one, by 0.5 to 2.3 eV, about as much as it lay above plain r²SCAN's.", "Coordinates of k are in the reciprocal axes of the conventional cell.", "The remaining notes are on the crystal's structure and ground state.", "In a compound of low-spin Fe, Co or Ni without moments, the gap in r²SCAN+U can be too wide as well as too narrow."], "caution": "Some of these results are doubtful; see the notes after them.", "structure": {"cell": {"a": 5.431, "c": 12.559}, "sites": [["Y", "6c", 0, 0, 0.2576], ["Zn", "3a", 0, 0, 0], ["Ni", "3b", 0, 0, 0.5], ["O", "18f", 0.0225, 0.4219, 0.2505]], "relaxed_in": "r²SCAN+U (U = 2.4 eV on Ni)", "starting_structure": "a calculated one from the Alexandria database"}, "values": {"refractive_index_at_long_wavelengths": 2.55, "electronic_permittivity": 6.53, "refractive_index_at_589_nm": 2.85, "refractive_index_at_589_nm_by_polarisation": {"across c": 2.86, "along c": 2.83}, "birefringence_at_long_wavelengths": 0.039, "birefringence_at_589_nm": 0.028, "abbe_number": 5.3, "onset_of_direct_absorption_at_1_per_μm_eV": 2.95, "onset_above_band_gap_eV": 0.39, "onset_of_direct_absorption_at_10_per_μm_eV": 3.07, "direct_absorption_at_589_nm_per_μm": 0, "efficiency_of_an_ideal_solar_cell_0.5_μm_thick_by_direct_absorption_percent": 4.3}, "ground_state": {"method": "r²SCAN+U", "program": "dft", "energy_above_hull_meV_per_atom": 63, "magnetic_order": "none"}, "notes_on_the_results": {"notes": ["The shift to HSE06's gap, of 1.05 eV, is probably set by d or f levels. It would then be false for the other transitions, and this spectrum far from the real one.", "Every transition is moved up by 1.05 eV, which makes the least direct gap 2.95 eV, as in HSE06. The band gap in HSE06 is 2.56 eV, and without phonons nothing is absorbed between the two.", "The transition across r²SCAN+U's least direct gap, at the zone-boundary point k = (0.5, 0, 0.5), is weak: its Kane energy 2|p|²/m is 0.44 eV, as a mean over polarisations (0.65 across c and 0.01 along c). The first transition at that point whose mean Kane energy is 1 eV or more lies 0.27 eV higher.", "Some polarisation reaches 1 per μm at 2.95 eV, and at 3.05 eV all of them do, a spread of 0.10 eV. By axis, it is first reached at 2.95 eV across c and 3.05 eV along c.", "Up to 10 eV, the mean ε₂, smoothed by 0.1 eV, has peaks of 16 at 3.3 eV, 2.9 at 5.7 eV and 5.8 at 8.6 eV.", "Sunlight (AM1.5G) offers 5.5 mA/cm² above the band gap of 2.56 eV, of which a film 500 nm thick on a mirror, with no reflection at its front, absorbs 2.1 by direct transitions. With only the radiative loss of a perfect absorber with that gap, a film's efficiency would be 4.3%. With so indirect a gap a real film also absorbs with a phonon's help, as silicon does, and could be far more efficient.", "If this gap lies between the filled and the empty d levels of Ni, HSE06 may overstate it, since in pyrite it sets such levels over 1 eV farther apart than GW does (Zhang and Jiang, 2021, Front. Chem. 9, 747972). The onsets would then be too high, and the index too low."], "on_the_method": {"known_error": "In our test on pyrite, in which so large a shift was set by d levels, this method put the edge of absorption over 1 eV too high."}}, "run_times": {"this_property": ["HSE06 single point with band energies (10 atoms, 98 k-points, bands at 3 k-points): 12 s on 16 vCPUs (AMD EPYC).", "r²SCAN+U single point with independent-particle optics (10 atoms, 7×7×7 k-mesh, 85 bands, k·p interpolation between the k-points): 48 s on 4 vCPUs (AMD EPYC).", "r²SCAN+U single point with independent-particle optics (10 atoms, 7×7×7 k-mesh, 1 k-point for the optics, 29 empty bands): 22 s on 4 vCPUs (AMD EPYC).", "Together these used 7.9 vCPU-minutes."]}}